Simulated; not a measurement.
{"formula": "LiAuF6", "space_group": "R-3", "property": "Mössbauer parameters", "of": {"nucleus": "197Au"}, "method": {"name": "r²SCAN", "program": "dft", "known_error": "Those of linear gold(I) were 11 to 38% too small, and those of square-planar gold(III) up to 1.9 mm/s off, most of all where the measured one is near zero."}, "notes": ["Spin–orbit coupling is left out, which can move the gradients at and beside Au. In our tests it moved some heavy elements' by next to nothing, and Bi's in Bi₂Se₃ by over half.", "The remaining notes are on the crystal's structure and ground state.", "In our tests on compounds of Rh, Ir, Pd, Pt or Au with oxygen or a halogen, the gap in r²SCAN was typically 30 to 50% narrower than HSE06's, which may itself be too wide."], "structure": {"cell": {"a": 4.961, "c": 13.644}, "sites": [["Li", "3a", 0, 0, 0], ["Au", "3b", 0, 0, 0.5], ["F", "18f", 0.0125, 0.3615, 0.248]], "relaxed_in": "r²SCAN", "starting_structure": "a calculated one from the Materials Project"}, "values": {"sites": {"Au": {"isomer_shift_mm_per_s": null, "quadrupole_splitting_mm_per_s": 0.01, "Vzz_1e21_V_per_m2": 0.115, "asymmetry": 0, "Vzz_axis": "along c"}}}, "ground_state": {"method": "r²SCAN", "program": "dft", "energy_above_hull_meV_per_atom": 0, "magnetic_order": "none"}, "notes_on_the_results": {"notes": ["The parameters are for atoms at rest. Velocities are for the γ ray of 77.3 keV. The splitting has the sign of eQVzz, for the ground level's tabulated quadrupole moment Q of +547 mb (Stone, IAEA, INDC(NDS)-0833, 2021).", "At Au the isomer shift comes out as +0.54 mm/s.", "By Löwdin's projections in the DFT code, Au's d orbitals hold 8.21 electrons, and dxy + dx²−y² − (dxz + dyz)/2 − dz² is +0.01, with z along the axis of Vzz. These counts move charge from anions to cations, so they compare only between sites with like neighbours, and to about 0.03 electron. A positive imbalance makes Vzz more positive, but uneven p orbitals, which aren't counted, often outweigh it.", "The isomer shift is against a source in Pt, from the density at the nucleus by a straight line that is fitted to the measured shifts of 12 sites. It misses those by nearly a fifth of their range, so the shift isn't given as a value."]}, "run_times": {"this_property": ["r²SCAN single point with electric field gradients (8 atoms, 432 k-points): 12 s on 4 vCPUs (Intel Xeon).", "r²SCAN single point (8 atoms, 432 k-points): 14 s on 4 vCPUs (AMD EPYC).", "Together these used 1.7 vCPU-minutes."]}}